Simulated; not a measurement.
{"formula": "Ag2CrTi2S6", "space_group": "C2/m", "property": "lattice thermal conductivity", "of": {"temperature_K": 300}, "method": {"name": "the phonons' Boltzmann equation by relaxation times, with three-phonon and isotope scattering but none by spins, and wave-like tunnelling between branches, on forces from r²SCAN", "program": "The DFT code and phono3py 4.13, with our own scripts for the force constants", "known_error": "In our tests near 300 K, some in PBEsol, crystals that were too anharmonic for this method or had imaginary modes came out at 0.3 to 4 times the measured value."}, "notes": ["The crystal is taken as perfectly ordered, and any mixing of its elements on one kind of site, as in a solid solution, would usually lower the conductivity, and greatly if their masses differ widely.", "The forces are those of the antiferromagnetic state that was calculated, at 0 K. Heat that the spins carry is left out, and so is their scattering of phonons. That scattering would lower the lattice's part, above all where the spins are disordered. In our test at 300 K, MnF₂, MnO and MnTe, and NiO and Fe₂O₃ with a U, came out at 0.7 to 1.4 times their measured conductivities, but Cr₂O₃ at 3.4 times.", "Wavevectors q are in the reciprocal axes of the conventional cell. After ≡ comes the shortest equivalent one.", "The remaining notes are on the crystal's structure and ground state.", "r²SCAN can choose the wrong magnetic order, or give one to a crystal that really has none."], "caution": "Some of these results are doubtful; see the notes after them.", "structure": {"cell": {"a": 5.996, "b": 10.659, "c": 8.139, "beta": 125.48}, "sites": [["Ag", "4g", 0, 0.1456, 0], ["Cr", "2c", 0, 0, 0.5], ["Ti", "4h", 0, 0.3506, 0.5], ["S", "4i", 0.498, 0, 0.72], ["S", "8j", 0.0005, 0.1652, 0.3007]], "relaxed_in": "r²SCAN", "starting_structure": "a calculated one from the Alexandria database"}, "values": {"conductivity_W_per_m_K": null}, "ground_state": {"method": "r²SCAN", "program": "dft", "energy_above_hull_meV_per_atom": 39, "magnetic_order": "antiferromagnetic"}, "notes_on_the_results": {"notes": ["The conductivity isn't settled, since the fitted force constants give imaginary phonons, among them one of 22i cm⁻¹ at q = (1, 0, 1/2) ≡ (0, 1, 1/2) (in the Brillouin zone of C2/m), with 100% of its kinetic energy on Ag, so the crystal may be unstable at 0 K in this method, though the error from the fit or the k-points can be as large in a soft mode.", "With the imaginary modes simply left out, phono3py gives 0.82 W/(m K) at 300 K, as a mean over directions, with principal values from 0.42 to 1.2. That is by relaxation times and tunnelling, and without four-phonon scattering. It may be far off, and counts as no value. In our test in DFT, five real crystals with modes of up to 110i cm⁻¹ came out at 0.3 to 1.9 times their measured conductivities.", "Its harmonic spectrum, by frozen waves, leaves it unsettled whether any mode is imaginary. The lowest came out at 24i cm⁻¹ at the zone-boundary point q = (1, 0, 0) ≡ (0, 1, 0).", "The remaining notes are on the crystal's structure and ground state.", "The crystal's relaxation moved far from the starting structure.", "Calculated moments can open a gap as narrow as this crystal's in one that is really a metal, as r²SCAN's do in TaSe₂, though a real gap may also be wider."]}, "run_times": {"this_property": ["Drawing of randomly displaced supercells: 2 s on 4 vCPUs (AMD EPYC).", "r²SCAN single point, 68 runs (spin-polarised): from 60 s (66 atoms, 12 k-points) to 10 min (110 atoms, 12 k-points) on 16 vCPUs, summing to 4.4 h.", "phono3py, harmonic phonons, after a fit of force constants to given forces (11 atoms, 810 q-points): 51 s on 16 vCPUs (AMD EPYC).", "phono3py, phonon Boltzmann transport by relaxation times with three-phonon scattering, after a fit of force constants to given forces (11 atoms, 810 q-points): 3.1 min on 16 vCPUs (AMD EPYC).", "Together these used 71 vCPU-hours."]}}